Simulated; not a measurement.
{"formula": "Ba2Sr2Au3", "space_group": "I2_13", "property": "Mössbauer parameters", "of": {"nucleus": "197Au"}, "method": {"name": "r²SCAN", "program": "dft", "known_error": "Those of linear gold(I) were 11 to 38% too small, and those of square-planar gold(III) up to 1.9 mm/s off, most of all where the measured one is near zero."}, "notes": ["Spin–orbit coupling is left out, which can move the gradients at and beside Au. In our tests it moved some heavy elements' by next to nothing, and Bi's in Bi₂Se₃ by over half.", "Where the asymmetry is near 1, the signs and Vzz's axis say little.", "The line was fitted to shifts from −1.47 to +2.45 mm/s, so one outside that range may be further off."], "structure": {"cell": {"a": 9.861}, "sites": [["Ba", "8a", 0.3136, 0.3136, 0.3136], ["Sr", "8a", 0.064, 0.064, 0.064], ["Au", "12b", 0.365, 0, 0.25]], "relaxed_in": "r²SCAN", "starting_structure": "a calculated one from the Alexandria database"}, "values": {"sites": {"Au": {"isomer_shift_mm_per_s": null, "quadrupole_splitting_mm_per_s": 2.15, "Vzz_1e21_V_per_m2": 17.7, "asymmetry": 0.95, "Vzz_axis": "towards a neighbouring Ba"}}}, "ground_state": {"method": "r²SCAN", "program": "dft", "energy_above_hull_meV_per_atom": 24, "magnetic_order": "none"}, "notes_on_the_results": {"notes": ["The parameters are for atoms at rest. Velocities are for the γ ray of 77.3 keV. The splitting has the sign of eQVzz, for the ground level's tabulated quadrupole moment Q of +547 mb (Stone, IAEA, INDC(NDS)-0833, 2021).", "At Au the isomer shift comes out as +7.64 mm/s.", "By Löwdin's projections in the DFT code, Au's d orbitals hold 9.71 electrons, and dxy + dx²−y² − (dxz + dyz)/2 − dz² is +0.02, with z along the axis of Vzz. These counts move charge from anions to cations, so they compare only between sites with like neighbours, and to about 0.03 electron. A positive imbalance makes Vzz more positive, but uneven p orbitals, which aren't counted, often outweigh it.", "The isomer shift is against a source in Pt, from the density at the nucleus by a straight line that is fitted to the measured shifts of 12 sites. It misses those by nearly a fifth of their range, so the shift isn't given as a value."]}, "run_times": {"this_property": ["r²SCAN single point with electric field gradients (14 atoms, 8×8×8 k-mesh): 1.9 min on 4 vCPUs (Intel Xeon).", "r²SCAN single point with electric field gradients on a coarser k-mesh as a check (14 atoms, 6×6×6 k-mesh): 61 s on 4 vCPUs (Intel Xeon).", "r²SCAN single point (14 atoms, 6×6×6 k-mesh): 41 s on 4 vCPUs (AMD EPYC).", "Together these used 14 vCPU-minutes."]}}